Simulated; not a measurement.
{"series": "infrared bands: on several surfaces: AlMe₃ monomer binds at X–H and loses Me as CH₄", "what_changes": "the surface", "about": "These values are gathered from the members' own records, and the series may have further members that aren't given here. A pair of members is compared in the methods that have both. The methods disagree on it if two put it in opposite orders, each by more than any stated margin, and it's otherwise too close to tell if one is within that margin. Signs are counted likewise. A percentage is null where the mean size is within the margin. Agreement between methods doesn't show that they're right.", "quantities": [{"quantity": "the harmonic wavenumber of the mean C–H stretch of CH₃ on M, after the step, in cm⁻¹", "methods_and_checks": [{"for": ["Si(100)-(2×1), with one H on each dimer atom"], "about": "Plane-wave PAW DFT on slabs in VASP 6.6.1, with each method's force constants at its own minimum, for the atoms around the named group alone. In the quantity's name, M stands for an added group's central atom, A for one of the face's own atoms other than C, N, O or a chalcogen, and Hal for a halogen. A mean is over r²SCAN+rVV10's modes of that motion, by our code's assignment, whatever their phase or intensity, so neither it nor a highest mode need be where a member's band peaks. The other methods' modes are matched to those. Anharmonicity, which these values lack, lowers a stretch of H by about 4%, or more if it's hydrogen-bonded. Against 31 measured bands of groups on semiconductors, r²SCAN+rVV10's wavenumbers (with anharmonicity for stretches of H, and otherwise harmonic) are a median 0.6% off, or 12 cm⁻¹, with 12 too high. 30 are within 6%, and the worst is 7% off. Of 23 differences of 20 cm⁻¹ or more between like bands, 23 have the right sign, and their median error is 30%. That passed our marks, which were a median of 2.5%, nine in ten within 6%, four signs in five, and differences to 50%."}, {"for": ["amorphous InGaZnO₄ with 6.9 OH per nm²", "hydroxylated monoclinic HfO₂(-111), with 2.3 terminal OH and 2.3 bridging OH per nm²"], "about": "Plane-wave PAW DFT on slabs in VASP 6.6.1, with each method's force constants at its own minimum, for the atoms around the named group alone. In the quantity's name, M stands for an added group's central atom, A for one of the face's own atoms other than C, N, O or a chalcogen, and Hal for a halogen. A mean is over r²SCAN+rVV10's modes of that motion, by our code's assignment, whatever their phase or intensity, so neither it nor a highest mode need be where a member's band peaks. The other methods' modes are matched to those. Anharmonicity, which these values lack, lowers a stretch of H by about 4%, or more if it's hydrogen-bonded. Against 27 measured bands of groups on oxides and nitrides, mostly as powders or films, r²SCAN+rVV10's wavenumbers (with anharmonicity for stretches of H, and otherwise harmonic) are a median 1.5% off, or 27 cm⁻¹, with 11 too high. 25 are within 6%, and the worst is 9% off. Of 24 differences of 20 cm⁻¹ or more between like bands, 19 have the right sign, and their median error is 60%. 2 more measured bands couldn't be matched with a calculated one. 1 hadn't finished, and couldn't turn the verdict. That missed our marks, which were a median of 2.5%, nine in ten within 6%, four signs in five, and differences to 50%."}], "members": [{"member": "Si(100)-(2×1), with one H on each dimer atom", "note": "Here it's the mean C–H stretch of CH₃ on Al.", "r²SCAN+rVV10": 3050.0, "rev-vdW-DF2": 2969.0, "PBEsol": 2993.0}, {"member": "amorphous InGaZnO₄ with 6.9 OH per nm²", "note": "Here it's the mean C–H stretch of CH₃ on Al.", "r²SCAN+rVV10": 3034.0, "rev-vdW-DF2": 2952.0, "PBEsol": 2974.0}, {"member": "hydroxylated monoclinic HfO₂(-111), with 2.3 terminal OH and 2.3 bridging OH per nm²", "note": "Here it's the mean C–H stretch of CH₃ on Al.", "r²SCAN+rVV10": 3044.0, "rev-vdW-DF2": 2963.0, "PBEsol": 2991.0}], "agreement": {"margin": 10.0, "all methods": {"on_each_member's_sign": {"agree": 3, "disagree": 0}, "on_each_pair's_order": {"agree": 1, "disagree": 0, "too_close_to_tell": 2}}, "rev-vdW-DF2 against r²SCAN+rVV10": {"on_each_member's_sign": {"agree": 3, "disagree": 0}, "on_each_pair's_order": {"agree": 1, "disagree": 0, "too_close_to_tell": 2}, "mean_difference": -81.3, "mean_absolute_difference_as_percent_of_the_mean_size": 2.7, "mean_absolute_difference_in_changes_between_members_as_percent_of_their_mean_size": 6.2}, "PBEsol against r²SCAN+rVV10": {"on_each_member's_sign": {"agree": 3, "disagree": 0}, "on_each_pair's_order": {"agree": 1, "disagree": 0, "too_close_to_tell": 2}, "mean_difference": -56.7, "mean_absolute_difference_as_percent_of_the_mean_size": 1.9, "mean_absolute_difference_in_changes_between_members_as_percent_of_their_mean_size": 43.8}}}, {"quantity": "the harmonic wavenumber of the highest heavy-atom stretch of CH₃ on M, after the step, in cm⁻¹", "methods_and_checks": [{"for": ["Si(100)-(2×1), with one H on each dimer atom"], "about": "Plane-wave PAW DFT on slabs in VASP 6.6.1, with each method's force constants at its own minimum, for the atoms around the named group alone. In the quantity's name, M stands for an added group's central atom, A for one of the face's own atoms other than C, N, O or a chalcogen, and Hal for a halogen. A mean is over r²SCAN+rVV10's modes of that motion, by our code's assignment, whatever their phase or intensity, so neither it nor a highest mode need be where a member's band peaks. The other methods' modes are matched to those. Anharmonicity, which these values lack, lowers a stretch of H by about 4%, or more if it's hydrogen-bonded. Against 31 measured bands of groups on semiconductors, r²SCAN+rVV10's wavenumbers (with anharmonicity for stretches of H, and otherwise harmonic) are a median 0.6% off, or 12 cm⁻¹, with 12 too high. 30 are within 6%, and the worst is 7% off. Of 23 differences of 20 cm⁻¹ or more between like bands, 23 have the right sign, and their median error is 30%. That passed our marks, which were a median of 2.5%, nine in ten within 6%, four signs in five, and differences to 50%."}, {"for": ["amorphous InGaZnO₄ with 6.9 OH per nm²"], "about": "Plane-wave PAW DFT on slabs in VASP 6.6.1, with each method's force constants at its own minimum, for the atoms around the named group alone. In the quantity's name, M stands for an added group's central atom, A for one of the face's own atoms other than C, N, O or a chalcogen, and Hal for a halogen. A mean is over r²SCAN+rVV10's modes of that motion, by our code's assignment, whatever their phase or intensity, so neither it nor a highest mode need be where a member's band peaks. The other methods' modes are matched to those. Anharmonicity, which these values lack, lowers a stretch of H by about 4%, or more if it's hydrogen-bonded. Against 27 measured bands of groups on oxides and nitrides, mostly as powders or films, r²SCAN+rVV10's wavenumbers (with anharmonicity for stretches of H, and otherwise harmonic) are a median 1.5% off, or 27 cm⁻¹, with 11 too high. 25 are within 6%, and the worst is 9% off. Of 24 differences of 20 cm⁻¹ or more between like bands, 19 have the right sign, and their median error is 60%. 2 more measured bands couldn't be matched with a calculated one. 1 hadn't finished, and couldn't turn the verdict. That missed our marks, which were a median of 2.5%, nine in ten within 6%, four signs in five, and differences to 50%."}], "members": [{"member": "Si(100)-(2×1), with one H on each dimer atom", "note": "Here it's the highest heavy-atom stretch of CH₃ on Al.", "r²SCAN+rVV10": 699.0, "rev-vdW-DF2": 679.0, "PBEsol": 683.0}, {"member": "amorphous InGaZnO₄ with 6.9 OH per nm²", "note": "Here it's the highest heavy-atom stretch of CH₃ on Al.", "r²SCAN+rVV10": 681.0, "rev-vdW-DF2": 662.0, "PBEsol": 664.0}], "agreement": {"margin": 10.0, "all methods": {"on_each_member's_sign": {"agree": 2, "disagree": 0}, "on_each_pair's_order": {"agree": 1, "disagree": 0}}, "rev-vdW-DF2 against r²SCAN+rVV10": {"on_each_member's_sign": {"agree": 2, "disagree": 0}, "on_each_pair's_order": {"agree": 1, "disagree": 0}, "mean_difference": -19.5, "mean_absolute_difference_as_percent_of_the_mean_size": 2.8, "mean_absolute_difference_in_changes_between_members_as_percent_of_their_mean_size": 5.6}, "PBEsol against r²SCAN+rVV10": {"on_each_member's_sign": {"agree": 2, "disagree": 0}, "on_each_pair's_order": {"agree": 1, "disagree": 0}, "mean_difference": -16.5, "mean_absolute_difference_as_percent_of_the_mean_size": 2.4, "mean_absolute_difference_in_changes_between_members_as_percent_of_their_mean_size": 5.6}}}, {"quantity": "the harmonic wavenumber of the mean umbrella of CH₃ on M, after the step, in cm⁻¹", "methods_and_checks": [{"for": ["Si(100)-(2×1), with one H on each dimer atom"], "about": "Plane-wave PAW DFT on slabs in VASP 6.6.1, with each method's force constants at its own minimum, for the atoms around the named group alone. In the quantity's name, M stands for an added group's central atom, A for one of the face's own atoms other than C, N, O or a chalcogen, and Hal for a halogen. A mean is over r²SCAN+rVV10's modes of that motion, by our code's assignment, whatever their phase or intensity, so neither it nor a highest mode need be where a member's band peaks. The other methods' modes are matched to those. Anharmonicity, which these values lack, lowers a stretch of H by about 4%, or more if it's hydrogen-bonded. Against 31 measured bands of groups on semiconductors, r²SCAN+rVV10's wavenumbers (with anharmonicity for stretches of H, and otherwise harmonic) are a median 0.6% off, or 12 cm⁻¹, with 12 too high. 30 are within 6%, and the worst is 7% off. Of 23 differences of 20 cm⁻¹ or more between like bands, 23 have the right sign, and their median error is 30%. That passed our marks, which were a median of 2.5%, nine in ten within 6%, four signs in five, and differences to 50%."}, {"for": ["amorphous InGaZnO₄ with 6.9 OH per nm²", "hydroxylated monoclinic HfO₂(-111), with 2.3 terminal OH and 2.3 bridging OH per nm²"], "about": "Plane-wave PAW DFT on slabs in VASP 6.6.1, with each method's force constants at its own minimum, for the atoms around the named group alone. In the quantity's name, M stands for an added group's central atom, A for one of the face's own atoms other than C, N, O or a chalcogen, and Hal for a halogen. A mean is over r²SCAN+rVV10's modes of that motion, by our code's assignment, whatever their phase or intensity, so neither it nor a highest mode need be where a member's band peaks. The other methods' modes are matched to those. Anharmonicity, which these values lack, lowers a stretch of H by about 4%, or more if it's hydrogen-bonded. Against 27 measured bands of groups on oxides and nitrides, mostly as powders or films, r²SCAN+rVV10's wavenumbers (with anharmonicity for stretches of H, and otherwise harmonic) are a median 1.5% off, or 27 cm⁻¹, with 11 too high. 25 are within 6%, and the worst is 9% off. Of 24 differences of 20 cm⁻¹ or more between like bands, 19 have the right sign, and their median error is 60%. 2 more measured bands couldn't be matched with a calculated one. 1 hadn't finished, and couldn't turn the verdict. That missed our marks, which were a median of 2.5%, nine in ten within 6%, four signs in five, and differences to 50%."}], "members": [{"member": "Si(100)-(2×1), with one H on each dimer atom", "note": "Here it's the mean umbrella of CH₃ on Al.", "r²SCAN+rVV10": 1200.0, "rev-vdW-DF2": 1174.0, "PBEsol": 1146.0}, {"member": "amorphous InGaZnO₄ with 6.9 OH per nm²", "note": "Here it's the mean umbrella of CH₃ on Al.", "r²SCAN+rVV10": 1194.0, "rev-vdW-DF2": 1167.0, "PBEsol": 1139.0}, {"member": "hydroxylated monoclinic HfO₂(-111), with 2.3 terminal OH and 2.3 bridging OH per nm²", "note": "Here it's the mean umbrella of CH₃ on Al.", "r²SCAN+rVV10": 1211.0, "rev-vdW-DF2": 1187.0, "PBEsol": 1160.0}], "agreement": {"margin": 10.0, "all methods": {"on_each_member's_sign": {"agree": 3, "disagree": 0}, "on_each_pair's_order": {"agree": 2, "disagree": 0, "too_close_to_tell": 1}}, "rev-vdW-DF2 against r²SCAN+rVV10": {"on_each_member's_sign": {"agree": 3, "disagree": 0}, "on_each_pair's_order": {"agree": 2, "disagree": 0, "too_close_to_tell": 1}, "mean_difference": -25.7, "mean_absolute_difference_as_percent_of_the_mean_size": 2.1, "mean_absolute_difference_in_changes_between_members_as_percent_of_their_mean_size": 17.6}, "PBEsol against r²SCAN+rVV10": {"on_each_member's_sign": {"agree": 3, "disagree": 0}, "on_each_pair's_order": {"agree": 2, "disagree": 0, "too_close_to_tell": 1}, "mean_difference": -53.3, "mean_absolute_difference_as_percent_of_the_mean_size": 4.4, "mean_absolute_difference_in_changes_between_members_as_percent_of_their_mean_size": 23.5}}}, {"quantity": "the harmonic wavenumber of the mean O–H stretch of OH on A and M, after the step, in cm⁻¹", "methods_and_checks": ["Plane-wave PAW DFT on slabs in VASP 6.6.1, with each method's force constants at its own minimum, for the atoms around the named group alone. In the quantity's name, M stands for an added group's central atom, A for one of the face's own atoms other than C, N, O or a chalcogen, and Hal for a halogen. A mean is over r²SCAN+rVV10's modes of that motion, by our code's assignment, whatever their phase or intensity, so neither it nor a highest mode need be where a member's band peaks. The other methods' modes are matched to those. Anharmonicity, which these values lack, lowers a stretch of H by about 4%, or more if it's hydrogen-bonded. Against 27 measured bands of groups on oxides and nitrides, mostly as powders or films, r²SCAN+rVV10's wavenumbers (with anharmonicity for stretches of H, and otherwise harmonic) are a median 1.5% off, or 27 cm⁻¹, with 11 too high. 25 are within 6%, and the worst is 9% off. Of 24 differences of 20 cm⁻¹ or more between like bands, 19 have the right sign, and their median error is 60%. 2 more measured bands couldn't be matched with a calculated one. 1 hadn't finished, and couldn't turn the verdict. That missed our marks, which were a median of 2.5%, nine in ten within 6%, four signs in five, and differences to 50%."], "members": [{"member": "amorphous InGaZnO₄ with 6.9 OH per nm²", "note": "Here it's the mean O–H stretch of OH on Al and In.", "r²SCAN+rVV10": 3839.0, "rev-vdW-DF2": 3704.0, "PBEsol": 3735.0}, {"member": "hydroxylated monoclinic HfO₂(-111), with 2.3 terminal OH and 2.3 bridging OH per nm²", "note": "Here it's the mean O–H stretch of OH on Al and Hf.", "r²SCAN+rVV10": 3749.0, "rev-vdW-DF2": 3618.0, "PBEsol": 3624.0}], "agreement": {"margin": 10.0, "all methods": {"on_each_member's_sign": {"agree": 2, "disagree": 0}, "on_each_pair's_order": {"agree": 1, "disagree": 0}}, "rev-vdW-DF2 against r²SCAN+rVV10": {"on_each_member's_sign": {"agree": 2, "disagree": 0}, "on_each_pair's_order": {"agree": 1, "disagree": 0}, "mean_difference": -133.0, "mean_absolute_difference_as_percent_of_the_mean_size": 3.5, "mean_absolute_difference_in_changes_between_members_as_percent_of_their_mean_size": 4.4}, "PBEsol against r²SCAN+rVV10": {"on_each_member's_sign": {"agree": 2, "disagree": 0}, "on_each_pair's_order": {"agree": 1, "disagree": 0}, "mean_difference": -114.0, "mean_absolute_difference_as_percent_of_the_mean_size": 3.0, "mean_absolute_difference_in_changes_between_members_as_percent_of_their_mean_size": 23.3}}}, {"quantity": "the harmonic wavenumber of the highest heavy-atom stretch of O on two A and M, after the step, in cm⁻¹", "methods_and_checks": ["Plane-wave PAW DFT on slabs in VASP 6.6.1, with each method's force constants at its own minimum, for the atoms around the named group alone. In the quantity's name, M stands for an added group's central atom, A for one of the face's own atoms other than C, N, O or a chalcogen, and Hal for a halogen. A mean is over r²SCAN+rVV10's modes of that motion, by our code's assignment, whatever their phase or intensity, so neither it nor a highest mode need be where a member's band peaks. The other methods' modes are matched to those. Anharmonicity, which these values lack, lowers a stretch of H by about 4%, or more if it's hydrogen-bonded. Against 27 measured bands of groups on oxides and nitrides, mostly as powders or films, r²SCAN+rVV10's wavenumbers (with anharmonicity for stretches of H, and otherwise harmonic) are a median 1.5% off, or 27 cm⁻¹, with 11 too high. 25 are within 6%, and the worst is 9% off. Of 24 differences of 20 cm⁻¹ or more between like bands, 19 have the right sign, and their median error is 60%. 2 more measured bands couldn't be matched with a calculated one. 1 hadn't finished, and couldn't turn the verdict. That missed our marks, which were a median of 2.5%, nine in ten within 6%, four signs in five, and differences to 50%."], "members": [{"member": "amorphous InGaZnO₄ with 6.9 OH per nm²", "note": "Here it's the highest heavy-atom stretch of O on Al, Ga and In.", "r²SCAN+rVV10": 780.0, "rev-vdW-DF2": 743.0, "PBEsol": 750.0}, {"member": "hydroxylated monoclinic HfO₂(-111), with 2.3 terminal OH and 2.3 bridging OH per nm²", "note": "Here it's the highest heavy-atom stretch of O on Al and two Hf.", "r²SCAN+rVV10": 803.0, "rev-vdW-DF2": 765.0, "PBEsol": 779.0}], "agreement": {"margin": 10.0, "all methods": {"on_each_member's_sign": {"agree": 2, "disagree": 0}, "on_each_pair's_order": {"agree": 1, "disagree": 0}}, "rev-vdW-DF2 against r²SCAN+rVV10": {"on_each_member's_sign": {"agree": 2, "disagree": 0}, "on_each_pair's_order": {"agree": 1, "disagree": 0}, "mean_difference": -37.5, "mean_absolute_difference_as_percent_of_the_mean_size": 4.7, "mean_absolute_difference_in_changes_between_members_as_percent_of_their_mean_size": 4.3}, "PBEsol against r²SCAN+rVV10": {"on_each_member's_sign": {"agree": 2, "disagree": 0}, "on_each_pair's_order": {"agree": 1, "disagree": 0}, "mean_difference": -27.0, "mean_absolute_difference_as_percent_of_the_mean_size": 3.4, "mean_absolute_difference_in_changes_between_members_as_percent_of_their_mean_size": 26.1}}}, {"quantity": "the harmonic wavenumber of the highest heavy-atom stretch of OH on A and M, after the step, in cm⁻¹", "methods_and_checks": ["Plane-wave PAW DFT on slabs in VASP 6.6.1, with each method's force constants at its own minimum, for the atoms around the named group alone. In the quantity's name, M stands for an added group's central atom, A for one of the face's own atoms other than C, N, O or a chalcogen, and Hal for a halogen. A mean is over r²SCAN+rVV10's modes of that motion, by our code's assignment, whatever their phase or intensity, so neither it nor a highest mode need be where a member's band peaks. The other methods' modes are matched to those. Anharmonicity, which these values lack, lowers a stretch of H by about 4%, or more if it's hydrogen-bonded. Against 27 measured bands of groups on oxides and nitrides, mostly as powders or films, r²SCAN+rVV10's wavenumbers (with anharmonicity for stretches of H, and otherwise harmonic) are a median 1.5% off, or 27 cm⁻¹, with 11 too high. 25 are within 6%, and the worst is 9% off. Of 24 differences of 20 cm⁻¹ or more between like bands, 19 have the right sign, and their median error is 60%. 2 more measured bands couldn't be matched with a calculated one. 1 hadn't finished, and couldn't turn the verdict. That missed our marks, which were a median of 2.5%, nine in ten within 6%, four signs in five, and differences to 50%."], "members": [{"member": "amorphous InGaZnO₄ with 6.9 OH per nm²", "note": "Here it's the highest heavy-atom stretch of OH on Al and In.", "r²SCAN+rVV10": 550.0, "rev-vdW-DF2": 521.0, "PBEsol": 529.0}, {"member": "hydroxylated monoclinic HfO₂(-111), with 2.3 terminal OH and 2.3 bridging OH per nm²", "note": "Here it's the highest heavy-atom stretch of OH on Al and Hf.", "r²SCAN+rVV10": 601.0, "rev-vdW-DF2": 580.0, "PBEsol": 593.0}], "agreement": {"margin": 10.0, "all methods": {"on_each_member's_sign": {"agree": 2, "disagree": 0}, "on_each_pair's_order": {"agree": 1, "disagree": 0}}, "rev-vdW-DF2 against r²SCAN+rVV10": {"on_each_member's_sign": {"agree": 2, "disagree": 0}, "on_each_pair's_order": {"agree": 1, "disagree": 0}, "mean_difference": -25.0, "mean_absolute_difference_as_percent_of_the_mean_size": 4.3, "mean_absolute_difference_in_changes_between_members_as_percent_of_their_mean_size": 15.7}, "PBEsol against r²SCAN+rVV10": {"on_each_member's_sign": {"agree": 2, "disagree": 0}, "on_each_pair's_order": {"agree": 1, "disagree": 0}, "mean_difference": -14.5, "mean_absolute_difference_as_percent_of_the_mean_size": 2.5, "mean_absolute_difference_in_changes_between_members_as_percent_of_their_mean_size": 25.5}}}]}